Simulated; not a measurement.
{"formula": "InAl4Sb5", "space_group": "Imm2", "property": "relaxed structure and formation energy", "method": {"name": "r²SCAN+rVV10", "program": "dft", "known_error": "On compounds with a large volume per atom in our tests, it missed measured formation enthalpies by 0.06 eV per atom and volumes by 1.7% on average."}, "notes": ["A learned potential took the relaxation's first steps, and DFT finished it. No distortion of lower symmetry was looked for, except any that an order of spins or orbitals brings, so the crystal may be unstable against one.", "The values with spin–orbit coupling rest on a further run, with no atom moved. All the others leave it out.", "The hull is built from a list of measured and predicted phases of these elements, in the same method. Most of those were relaxed by a learned potential and then loosely by DFT, which in a few left the potential's cell as it was.", "A label such as Al1 counts that element's sites, in the structure's order.", "The formation energy is relative to fcc In, fcc Al and rhombohedral Sb.", "Our list of phases has no other structure of this formula, so none was compared.", "The gap in r²SCAN+rVV10 is typically 20 to 30% too narrow, by our tests.", "With spin–orbit coupling a gap in r²SCAN+rVV10 is usually too narrow, so it needn't be nearer the real one than the gap without."], "structure": {"cell": {"a": 4.402, "b": 22.027, "c": 6.228}, "sites": [["In", "2a", 0, 0, 0], ["Al", "4d", 0, 0.2022, 0.0002], ["Al", "4d", 0, 0.3975, 0.9989], ["Sb", "2b", 0, 0.5, 0.2243], ["Sb", "4d", 0, 0.1053, 0.2563], ["Sb", "4d", 0, 0.3, 0.2546]], "relaxed_in": "r²SCAN+rVV10", "before_relaxation": {"source": "a calculated one, made by putting other elements into a structure from the Materials Project or the Crystallography Open Database and relaxing it with the learned potential PET-OMat", "space_group": "Imm2", "cell": {"a": 4.462, "b": 22.288, "c": 6.299}, "sites": [["In", "2a", 0, 0, 0], ["Al", "4d", 0, 0.2022, 0.0004], ["Al", "4d", 0, 0.3974, 0.9991], ["Sb", "2b", 0, 0.5, 0.2245], ["Sb", "4d", 0, 0.1054, 0.2566], ["Sb", "4d", 0, 0.2998, 0.2553]]}}, "values": {"formation_energy_eV_per_atom": -0.227, "energy_above_hull_meV_per_atom": 3, "cohesive_energy_eV_per_atom": 3.39, "band_gap_eV": 1.28, "gap_is_direct": false, "least_direct_gap_eV": 1.35, "density_g_per_cm3": 4.57, "volume_Å3_per_atom": 30.2, "magnetic_order": "none", "formation_energy_with_spin_orbit_eV_per_atom": -0.227, "band_gap_with_spin_orbit_eV": 1.11, "least_direct_gap_with_spin_orbit_eV": 1.32, "dimensions_of_bonding": 3, "is_polar": true, "nearest_neighbours_Å": {"Al–Sb": 2.66, "In–Sb": 2.79}, "neighbours": {"In": "4 Sb (2 at 2.79 and 2 at 2.82 Å) [tetrahedron, angles 104 to 111°]", "Al1": "4 Sb (1 at 2.66 and 3 at 2.68 Å) [tetrahedron]", "Al2": "4 Sb (1 at 2.66 and 3 at 2.67 Å) [tetrahedron]", "Sb1": "2 Al at 2.66 Å and 2 In at 2.79 Å", "Sb2": "3 Al (1 at 2.66 and 2 at 2.67 Å) and 1 In at 2.82 Å", "Sb3": "4 Al (1 at 2.67 and 3 at 2.68 Å) [tetrahedron]"}, "lowest_mixture_of_other_formulas": [{"formula": "AlSb", "space_group": "F-43m", "share_of_atoms": 0.6, "formation_energy_eV_per_atom": -0.238, "structure_is_from": "the Materials Project"}, {"formula": "InAlSb2", "space_group": "I-42d", "share_of_atoms": 0.4, "formation_energy_eV_per_atom": -0.221, "structure_is_from": "Alexandria"}], "energy_above_that_mixture_meV_per_atom": 3}, "notes_on_the_results": {"notes": ["No moments survive from a start with parallel spins.", "The band gap is indirect, from Γ to a point near k = (0.42, 0, 0). The least direct gap lies at the zone-boundary point k = (0, 1, 0). Here k is in the reciprocal axes of the conventional cell."]}, "run_times": {"relaxation_and_ground_state": ["r²SCAN+rVV10 single point, 3 runs (10 atoms): from 16 s (120 k-points) to 1.9 min (25 k-points, spin-polarised) on 4 vCPUs, summing to 2.4 min.", "r²SCAN+rVV10 relaxation (10 atoms, 25 k-points, 5 steps): 2.4 min on 4 vCPUs (AMD EPYC).", "r²SCAN+rVV10 single point with band energies (10 atoms, 25 k-points, bands at 63 k-points): 8 s on 16 vCPUs (AMD EPYC).", "r²SCAN+rVV10 single point with band energies, 3 runs (10 atoms, 25 k-points): from 13 s (bands at 7 k-points) to 18 s (bands at 33 k-points) on 4 vCPUs (AMD EPYC), summing to 46 s.", "r²SCAN+rVV10+SOC single point with band energies, 2 runs (10 atoms, 25 k-points): 34 s (bands at 11 k-points) and 6.6 min (with a search for the band edges) on 16 vCPUs (AMD EPYC).", "Together these used 2.3 vCPU-hours."]}}